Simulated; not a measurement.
{"formula": "Bi2FeGaO6", "space_group": "Cm", "property": "magnetic ordering temperature, exchange couplings and magnons", "method": {"name": "r²SCAN linear response, with a classical Monte Carlo", "program": "The DFT code and UppASD 6.0.2", "known_error": "On insulators it came within a fifth of the measured ordering temperature for 10 of 16 in our first test, but within a quarter for only 3 of 11 in a second, where it gave 0.5 to 5 times the measured one."}, "notes": ["The spins are turned slightly, with all the electrons free to relax, and the energy is mapped on E = −Σ J e·e over pairs of unit vectors, so a positive J favours parallel spins.", "The magnons are from linear spin-wave theory without anisotropy.", "The response is on a k-mesh of 75 points, with 212 empty bands and a smearing of 0.05 eV.", "The response leaves out the U with which the crystal was relaxed.", "The Curie–Weiss temperature is much rougher than an ordering temperature, and can have the wrong sign where couplings compete.", "A coupling's neighbours are the number of such pairs that an atom of its first site has, on average.", "With the same couplings, quantum spins S would have mean-field and Curie–Weiss temperatures (S + 1)/S times as large as these classical ones.", "For Cr, Mn, Fe and Ni, r²SCAN's couplings are about 1.1 to 1.7 times too strong (judging by Alaei et al., arXiv:2504.15764). Classical spins order too low, which partly hides that in the temperature.", "An element's sites are numbered as they come in the structure.", "The values leave out spin–orbit coupling.", "The remaining notes are on the crystal's structure and ground state.", "In our tests on oxides, the gap in r²SCAN with a U missed measured ones by 0.5 eV on average, and was about as often too wide as too narrow.", "With spin–orbit coupling a gap in r²SCAN+U is usually too narrow, so it needn't be nearer the real one than the gap without.", "r²SCAN+U can choose the wrong magnetic order, or give one to a crystal that really has none."], "values": {"neel_temperature_K": 139, "mean_field_temperature_K": 416, "curie_weiss_temperature_K": -426, "model_keeps_the_order": true, "magnon_bandwidth_meV": 45, "fastest_magnon_speed_km_per_s": 25, "slowest_magnon_speed_km_per_s": 6.6, "mean_spins_with_what_they_induce_μB": {"Fe": 4.86}, "chief_couplings": [{"pair": "Fe–Fe", "distance_Å": 3.81, "neighbours": 2, "spins": "opposed", "J_meV": -50.5}, {"pair": "Fe–Fe", "distance_Å": 6.02, "neighbours": 4, "spins": "opposed", "J_meV": -1.9}, {"pair": "Fe–Fe", "distance_Å": 6.96, "neighbours": 4, "spins": "parallel", "J_meV": -0.25}]}, "structure": {"cell": {"a": 9.554, "b": 7.333, "c": 3.809, "beta": 93.58}, "sites": [["Bi", "4b", 0, 0.2497, 0], ["Fe", "2a", 0.285, 0, 0.4309], ["Ga", "2a", 0.7839, 0, 0.4304], ["O", "2a", 0.092, 0, 0.3791], ["O", "2a", 0.3503, 0, 0.9337], ["O", "2a", 0.5923, 0, 0.3797], ["O", "2a", 0.8481, 0, 0.93], ["O", "4b", 0.3571, 0.2542, 0.4254]], "relaxed_in": "r²SCAN+U (U = 2.5 eV on Fe)", "starting_structure": "a calculated one from the Alexandria database"}, "ground_state": {"method": "r²SCAN+U", "program": "dft", "energy_above_hull_meV_per_atom": 21, "magnetic_order": "antiferromagnetic"}, "notes_on_the_results": {"notes": ["In this calculation it is an insulator. The moment on O1 (0.24 μB) counts as induced, and not as a spin.", "All of one atom's couplings add up to: Fe +108 meV. In such a sum each counts as positive where it favours this order. The model fades them out between 7 and 14 Å, and each sum is of the faded ones, though the chief couplings are given whole. In the model, parallel spins lie 109 meV per spin above this order, with the structure held.", "In the model this order is stable against every small turn, so no spiral, canting or other order lies lower."]}, "run_times": {"this_property": ["r²SCAN single point (20 atoms, 60 k-points, spin-polarised, light settings): 9 s on 16 vCPUs (AMD EPYC).", "r²SCAN single point with exchange couplings (20 atoms, 75 k-points, spin-polarised): 3.9 min on 16 vCPUs (AMD EPYC).", "UppASD, classical Heisenberg Monte Carlo temperature scan with the model's ground state and spin waves (2 spins and 86 couplings per cell, supercells of some thousands of spins): 27 s on 16 vCPUs (AMD EPYC).", "Together these used 73 vCPU-minutes."]}}